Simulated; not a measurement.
{"formula": "YMgInTe3", "space_group": "Cmcm", "property": "Bader charges", "method": {"name": "r²SCAN+rVV10, with Bader's analysis of the density", "program": "our DFT code", "known_error": "In our tests on over 100 crystals, our DFT code's and VASP's mean charges of an element differed by 0.01 e in the median, and by about 0.3 e at most, in perchlorates, where our DFT code's match a calculation with all the electrons."}, "notes": ["Sites are numbered by element in the order of the structure's list, and are given only where an element's atoms differ by 0.05 e or more.", "A Bader charge is not an oxidation state: in a salt it's usually smaller, and in an alloy it also counts how the atoms share the space.", "Our own script averages the atoms' charges, and gives any maximum of the density on a bond between two like atoms of a non-metal or metalloid to those atoms.", "The values leave out spin–orbit coupling.", "The remaining notes are on the crystal's structure and ground state.", "The gap in r²SCAN+rVV10 is typically 20 to 30% too narrow, by our tests."], "values": {"mean_charges_e": {"Y": 1.85, "Mg": 1.59, "In": 0.59, "Te": -1.34}, "charges_of_unlike_sites_e": {"Te1": -1.43, "Te2": -1.3}, "mean_basin_volumes_Å3": {"Y": 16.6, "Mg": 6.9, "In": 30.5, "Te": 46.6}}, "structure": {"cell": {"a": 4.444, "b": 14.933, "c": 11.675}, "sites": [["Y", "4a", 0, 0, 0], ["Mg", "4c", 0, 0.4628, 0.25], ["In", "4c", 0, 0.7542, 0.25], ["Te", "4c", 0, 0.0774, 0.25], ["Te", "8f", 0, 0.3616, 0.0539]], "relaxed_in": "r²SCAN+rVV10", "starting_structure": "a calculated one from the Open Quantum Materials Database"}, "ground_state": {"method": "r²SCAN+rVV10", "program": "our DFT code", "energy_above_hull_meV_per_atom": 65, "magnetic_order": "none"}, "repeats": [{"of": "Bader's analysis", "report": ["The program critic2 divided VASP's r²SCAN+rVV10 density of our DFT code's structure among the atoms by Bader's method.", "Bader charges, in e, as each element's mean: Y +1.84, Mg +1.54, In +0.58 and Te −1.32.", "Where an element's atoms differ, their charges by site are: Te1 −1.40 and Te2 −1.28."]}], "run_times": {"this_property": ["Our DFT code, r²SCAN+rVV10 single point with Bader charges (12 atoms, 120 k-points): 53 s on 4 vCPUs (AMD EPYC)."]}}